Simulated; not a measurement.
{"formula": "Ag2InGaS4", "space_group": "I-4", "property": "relaxed structure and formation energy", "method": {"name": "r²SCAN", "program": "dft", "known_error": "On compounds other than oxides and halides in our tests, it missed measured formation enthalpies by 0.06 eV per atom and volumes by 1.6% on average. Its competing phases and elements may have used any of our builds. Put on one zero, their energies agreed within 0.13 meV per atom in nine of ten, but about one magnetic run in fifty ended in another state."}, "notes": ["A learned potential took the relaxation's first steps, and DFT finished it. No distortion of lower symmetry was looked for, except any that an order of spins or orbitals brings, so the crystal may be unstable against one.", "The hull is built from a list of measured and predicted phases of these elements, in the same method. Most of those were relaxed by a learned potential and then loosely by DFT, which in a few left the potential's cell as it was.", "In our tests the cohesive energies of 22 transition metals missed by 0.4 eV per atom on average, and a compound carries its elements' errors in proportion.", "A label such as Ag1 counts that element's sites, in the structure's order.", "Our list of phases has no other structure of this formula, so none was compared.", "The relaxed crystal is itself among the listed phases, one from the Materials Project.", "r²SCAN puts Cu's and Ag's filled d levels too high, so such a compound's gap is typically 0.6 to 1.1 eV too narrow, and can close."], "values": {"formation_energy_eV_per_atom": -0.605, "energy_above_hull_meV_per_atom": 0, "cohesive_energy_eV_per_atom": 3.45, "band_gap_eV": 1.17, "gap_is_direct": true, "least_direct_gap_eV": 1.17, "density_g_per_cm3": 4.76, "volume_Å3_per_atom": 23.04, "magnetic_order": "none", "dimensions_of_bonding": 3, "is_polar": false, "nearest_neighbours_Å": {"Ga–S": 2.29, "In–S": 2.48, "Ag–S": 2.55}, "neighbours": {"Ag1": "4 S at 2.55 Å [AgS₄ tetrahedron]", "Ag2": "4 S at 2.57 Å [AgS₄ tetrahedron, angles 104 to 120°]", "In": "4 S at 2.48 Å [InS₄ tetrahedron]", "Ga": "4 S at 2.29 Å [GaS₄ tetrahedron]", "S": "1 Ga at 2.29 Å, 1 In at 2.48 Å and 2 Ag at 2.55 and 2.57 Å"}, "shortest_distances_of_other_pairs_Å": {"Ag–Ag": 3.98, "Ag–In": 3.98, "Ag–Ga": 3.98, "In–Ga": 3.98}, "lowest_mixture_of_other_formulas": [{"formula": "AgGaS2", "space_group": "I-42d", "share_of_atoms": 0.5, "formation_energy_eV_per_atom": -0.634, "structure_is_from": "the Materials Project"}, {"formula": "AgInS2", "space_group": "I-42d", "share_of_atoms": 0.5, "formation_energy_eV_per_atom": -0.576, "structure_is_from": "the Materials Project"}], "energy_above_that_mixture_meV_per_atom": 0}, "structure": {"cell": {"a": 5.823, "c": 10.873}, "sites": [["Ag", "2a", 0, 0, 0], ["Ag", "2c", 0, 0.5, 0.25], ["In", "2b", 0, 0, 0.5], ["Ga", "2d", 0, 0.5, 0.75], ["S", "8g", 0.2244, 0.2653, 0.6316]], "relaxed_in": "r²SCAN", "before_relaxation": {"source": "a calculated one from the Materials Project", "space_group": "I-4", "cell": {"a": 5.852, "c": 11.032}, "sites": [["Ag", "2a", 0, 0, 0], ["Ag", "2c", 0, 0.5, 0.25], ["In", "2b", 0, 0, 0.5], ["Ga", "2d", 0, 0.5, 0.75], ["S", "8g", 0.2273, 0.2648, 0.6317]]}}, "notes_on_the_results": {"notes": ["Through its 4 S, each Ag shares corners with 4 Ag (Ag–S–Ag 102°), 4 In and 4 Ga. Through its 4 S, In shares corners with 8 Ag and 4 Ga. Through its 4 S, Ga shares corners with 8 Ag and 4 In.", "The formation energy is relative to fcc Ag, tetragonal In, α-Ga and orthorhombic S₈.", "No moments survive from a start with parallel spins.", "The band gap is direct, at Γ."]}, "run_times": {"relaxation_and_ground_state": ["r²SCAN single point, 2 runs (8 atoms): 11 s (200 k-points) and 19 s (4×4×4 k-mesh, spin-polarised) on 4 vCPUs (Intel Xeon).", "r²SCAN relaxation (8 atoms, 4×4×4 k-mesh, 5 steps): 7 s on 4 vCPUs (Intel Xeon 6975P-C).", "r²SCAN single point with band energies, 2 runs (8 atoms, 4×4×4 k-mesh): 4 s (bands at 3 k-points) and 20 s (bands at 62 k-points) on 4 vCPUs.", "Together these used 4.1 vCPU-minutes."]}}